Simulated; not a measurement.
{"formula": "RbV5Se8", "space_group": "C2/m", "property": "band gap", "method": {"name": "HSE06, without phonons or spin–orbit coupling", "program": "dft", "known_error": "In our tests HSE06 and r²SCAN disagreed on which magnets are half-metals, as on Co₂MnSi and Co₂FeSi, and we have no test of one spin's gap against measurement."}, "notes": ["HSE06 exaggerates a metal's splitting of the spins, and can make a half-metal of one that really has no such gap, or no moments.", "The calculation keeps the crystal's symmetry, so it could miss a gap that needs orbitals or charges to order, or atoms to pair.", "The remaining notes are on the crystal's structure and ground state.", "r²SCAN can give a metal moments that are too large, or that the real one lacks, and can choose the wrong order.", "r²SCAN's large moments on V made several metals' volumes over 5% too large in our tests."], "caution": "The crystal's structure or ground state is in some doubt; see the notes after the results.", "values": {"band_gap_eV": 0.0, "gap_of_one_spin_eV": 1.59}, "structure": {"cell": {"a": 18.589, "b": 3.678, "c": 9.174, "beta": 103.58}, "sites": [["Rb", "2a", 0, 0, 0], ["V", "2d", 0, 0.5, 0.5], ["V", "4i", 0.1517, 0, 0.493], ["V", "4i", 0.206, 0, 0.8373], ["Se", "4i", 0.071, 0, 0.6689], ["Se", "4i", 0.261, 0, 0.3477], ["Se", "4i", 0.3338, 0, 0.0087], ["Se", "4i", 0.4114, 0, 0.6731]], "relaxed_in": "r²SCAN", "starting_structure": "a calculated one from the Materials Project"}, "ground_state": {"method": "r²SCAN", "program": "dft", "energy_above_hull_meV_per_atom": 0, "band_gap_eV": 0.0, "magnetic_order": "ferromagnetic"}, "notes_on_the_results": {"notes": ["The valence and conduction bands overlap, by at least 0.29 eV.", "It is a half-metal in HSE06: the minority spin has a gap of 1.59 eV, with the Fermi level about 0.6 eV above the gap's lower edge.", "In r²SCAN it is a half-metal too.", "The remaining notes are on the crystal's structure and ground state.", "The ground state's bands, in r²SCAN, touch or overlap only slightly, and that functional can close a real gap."]}, "run_times": {"this_property": ["HSE06 single point with band energies (14 atoms, 60 k-points, bands at 8 k-points, spin-polarised): 16 min on 16 vCPUs (AMD EPYC).", "HSE06 single point with band energies (14 atoms, 60 k-points, bands at 8 k-points, spin-polarised): 19 min on 32 vCPUs (AMD EPYC).", "PBEsol+U single point, 7 runs (14 atoms, 10 k-points, spin-polarised): 12 to 37 s each on 4 vCPUs (AMD EPYC), summing to 2.1 min.", "PBEsol+U search for the lowest filling of the orbitals (14 atoms, 10 k-points, spin-polarised, light settings): 6.2 min on 4 vCPUs (AMD EPYC).", "Together these used 15 vCPU-hours."]}}